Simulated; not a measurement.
{"formula": "Rb2Cu3ZnF12", "space_group": "R-3m", "property": "band gap", "method": {"name": "HSE06, without phonons or spin–orbit coupling", "program": "dft", "known_error": "In our tests HSE06 and r²SCAN disagreed on which magnets are half-metals, as on Co₂MnSi and Co₂FeSi, and we have no test of one spin's gap against measurement."}, "notes": ["HSE06 exaggerates a metal's splitting of the spins, and can make a half-metal of one that really has no such gap, or no moments.", "The calculation keeps the crystal's symmetry, so it could miss a gap that needs orbitals or charges to order, or atoms to pair.", "The remaining notes are on the crystal's structure and ground state.", "Without a U, r²SCAN can turn an insulating oxide or halide with moments into a metal.", "r²SCAN can give a metal moments that are too large, or that the real one lacks, and can choose the wrong order."], "caution": "The crystal's structure or ground state is in some doubt; see the notes after the results.", "values": {"band_gap_eV": 0.0, "gap_of_one_spin_eV": 1.95}, "structure": {"cell": {"a": 7.217, "c": 17.346}, "sites": [["Rb", "6c", 0, 0, 0.3752], ["Cu", "9d", 0.5, 0, 0.5], ["Zn", "3a", 0, 0, 0], ["F", "18h", 0.1298, 0.8702, 0.1863], ["F", "18h", 0.1369, 0.8631, 0.9395]], "relaxed_in": "r²SCAN", "starting_structure": "a calculated one from the Alexandria database"}, "ground_state": {"method": "r²SCAN", "program": "dft", "energy_above_hull_meV_per_atom": 0, "band_gap_eV": 0.0, "magnetic_order": "ferrimagnetic", "kind_of_order_is_decided_in_this_method": false}, "notes_on_the_results": {"notes": ["The bands touch, cross or nearly do, so any gap is under 0.05 eV.", "The band edges aren't followed once the gap has closed, so how far the bands overlap or have crossed is unknown.", "It is a half-metal in HSE06: the majority spin has a gap of 1.95 eV, with the Fermi level about 1.8 eV above the gap's lower edge.", "In r²SCAN it isn't a half-metal.", "The remaining notes are on the crystal's structure and ground state.", "The magnetic order is undecided, since the lowest states are too close to rank with confidence.", "In its magnetic order, a distortion strains the crystal by up to 1.0% and shifts atoms by up to 0.02 Å, which is averaged out in the structure that is given.", "The ground state's Fermi level lies about 0.4 eV above a gap of about 0.4 eV, with 1 electron between them for every 18 atoms."]}, "run_times": {"this_property": ["HSE06 single point with band energies, 2 runs (18 atoms, 60 k-points, bands at 6 k-points, spin-polarised): 84 s to 3.1 min each on 16 vCPUs (Intel Xeon).", "PBEsol+U single point, 2 runs (18 atoms, 2×2×2 k-mesh, spin-polarised): 6 s each on 4 vCPUs (Intel Xeon).", "PBEsol+U search for the lowest filling of the orbitals (18 atoms, 2×2×2 k-mesh, spin-polarised, light settings): 38 s on 4 vCPUs (Intel Xeon).", "Together these used 76 vCPU-minutes."]}}